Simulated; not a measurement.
{"formula": "InCrO4F", "space_group": "C2/m", "property": "electronic permittivity and Born charges", "method": {"name": "HSE06 perturbation theory, with the ions held, on the structure from r²SCAN", "program": "dft", "known_error": "In our tests of HSE06 on 19 crystals without moments, the electronic permittivity was typically 2% from the measured one, and at worst 35% too low."}, "notes": ["The indices and the reflectance, at normal incidence, hold well below the gap and above the vibrations, and the polarisability is by Clausius and Mossotti's relation. A single permittivity is a mean over directions, and the single index and the reflectance follow from the mean electronic permittivity. The principal indices are listed lowest first, and the birefringence is their spread.", "Tensors have x along a and y in the plane of a and b, and a Born tensor is that of the atom at its site's listed position, with a row for each direction of the field. An element's sites are numbered in the structure's order.", "The remaining notes are on the crystal's structure and ground state.", "In a chromate or an alkali metal's vanadate, the gap in r²SCAN can be too wide, as four were by 15 to 23% in our tests."], "caution": "Some of these results are doubtful; see the notes after them.", "values": {"electronic_permittivity": 3.04, "refractive_index": 1.74, "principal_refractive_indices": [1.699, 1.725, 1.804], "birefringence": 0.105, "reflectance_below_the_gap": 0.073, "electronic_polarisability_Å3_per_formula_unit": 10.5, "electronic_permittivity_tensor": [[2.97, 0, -0.02], [0, 3.26, 0], [-0.02, 0, 2.89]], "born_charges_e": [{"site": "In", "mean": 4.16, "tensor": [[3.67, 0, 0.58], [0, 4.68, 0], [0.03, 0, 4.12]]}, {"site": "Cr", "mean": 3.52, "tensor": [[3.7, 0, -0.47], [0, 3.7, 0], [0.08, 0, 3.16]]}, {"site": "O1", "mean": -1.39, "tensor": [[-0.61, 0, -0.26], [0, -0.63, 0], [-0.21, 0, -2.93]]}, {"site": "O2", "mean": -1.68, "tensor": [[-3.93, 0, -0.45], [0, -0.59, 0], [-0.18, 0, -0.53]]}, {"site": "O3", "mean": -1.66, "tensor": [[-0.88, 1.22, 0.39], [0.81, -3.12, -0.93], [0.28, -0.85, -0.97]]}, {"site": "F", "mean": -1.29, "tensor": [[-1.07, 0, -0.18], [0, -0.93, 0], [-0.28, 0, -1.89]]}]}, "structure": {"cell": {"a": 8.607, "b": 6.9, "c": 8.431, "beta": 119.31}, "sites": [["In", "4i", 0.1744, 0, 0.2082], ["Cr", "4i", 0.3528, 0, 0.6885], ["O", "4i", 0.1998, 0, 0.4724], ["O", "4i", 0.4515, 0, 0.2982], ["O", "8j", 0.1703, 0.3081, 0.2114], ["F", "4i", 0.1065, 0, 0.9325]], "relaxed_in": "r²SCAN", "starting_structure": "a calculated one from the Alexandria database"}, "ground_state": {"method": "r²SCAN", "program": "dft", "energy_above_hull_meV_per_atom": 0, "magnetic_order": "none"}, "notes_on_the_results": {"notes": ["The structure's stability wasn't tested in HSE06. In r²SCAN a vibration at Γ is imaginary, at 39i cm⁻¹."]}, "run_times": {"this_property": ["HSE06 single point (14 atoms, 30 k-points): 14 s on 16 vCPUs (AMD EPYC).", "HSE06 DFPT permittivity and Born charges with their ground state (14 atoms, 30 k-points, further k-points of its own for the field's response): 67 s on 16 vCPUs (AMD EPYC).", "Together these used 22 vCPU-minutes."]}}